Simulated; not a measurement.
{"formula": "C2H5F6N2Sb", "space_group": "P2_1/c", "property": "electric field gradients and quadrupole couplings", "method": {"name": "r²SCAN+rVV10", "program": "dft", "known_error": "In our tests on 74 crystals, 83 quadrupole couplings of various elements lay typically 10% from the measured ones, and within 25% four times in five, though small ones can be far off."}, "notes": ["The gradients are for atoms at rest. Vzz is the tensor's principal value of largest size. A coupling is the size of eQVzz/h, for the isotope's tabulated quadrupole moment Q (Stone, IAEA, INDC(NDS)-0833, 2021). A site's number counts its element's sites in the structure's order.", "Spin–orbit coupling is left out, which can move the gradients at and beside Sb. In our tests it moved some heavy elements' by next to nothing, and Bi's in Bi₂Se₃ by over half.", "Our tests had no ²H, and no ¹⁴N in a molecule. Where water or a CH₃, NH₃ or NH₄ group turns, a measured coupling is an average, and can be far smaller.", "The remaining notes are on the crystal's structure and ground state.", "In a crystal of molecules, the gap in r²SCAN+rVV10 was typically 35 to 45% narrower than by G₀W₀ in our tests."], "caution": "Some of these results are doubtful; see the notes after them.", "values": {"sites": {"Sb": {"Vzz_1e21_V_per_m2": -0.88, "asymmetry": 0.83, "Vzz_axis": "at 35° to its shortest bond (to F)", "isotope": "121Sb", "quadrupole_coupling_size_MHz": 11.6, "highest_NQR_line_MHz": 3.15}, "C1": {"Vzz_1e21_V_per_m2": 3.59, "asymmetry": 0.87}, "C2": {"Vzz_1e21_V_per_m2": -3.7, "asymmetry": 0.16}, "N1": {"Vzz_1e21_V_per_m2": 3.34, "asymmetry": 0.23, "isotope": "14N", "quadrupole_coupling_size_MHz": 1.65, "highest_NQR_line_MHz": 1.33}, "N2": {"Vzz_1e21_V_per_m2": -7.6, "asymmetry": 0.22, "isotope": "14N", "quadrupole_coupling_size_MHz": 3.76, "highest_NQR_line_MHz": 3.03}, "H1": {"Vzz_1e21_V_per_m2": 2.61, "asymmetry": 0.07, "isotope": "2H", "quadrupole_coupling_size_MHz": 0.18, "highest_NQR_line_MHz": 0.138}, "H2": {"Vzz_1e21_V_per_m2": 3.02, "asymmetry": 0.05, "isotope": "2H", "quadrupole_coupling_size_MHz": 0.208, "highest_NQR_line_MHz": 0.159}, "H3": {"Vzz_1e21_V_per_m2": 2.56, "asymmetry": 0.05, "isotope": "2H", "quadrupole_coupling_size_MHz": 0.177, "highest_NQR_line_MHz": 0.135}, "H4": {"Vzz_1e21_V_per_m2": 2.61, "asymmetry": 0.09, "isotope": "2H", "quadrupole_coupling_size_MHz": 0.18, "highest_NQR_line_MHz": 0.139}, "H5": {"Vzz_1e21_V_per_m2": 3.0, "asymmetry": 0.06, "isotope": "2H", "quadrupole_coupling_size_MHz": 0.208, "highest_NQR_line_MHz": 0.159}, "F1": {"Vzz_1e21_V_per_m2": 15.5, "asymmetry": 0.08}, "F2": {"Vzz_1e21_V_per_m2": 14.8, "asymmetry": 0.11}, "F3": {"Vzz_1e21_V_per_m2": 15.6, "asymmetry": 0.06}, "F4": {"Vzz_1e21_V_per_m2": 15.4, "asymmetry": 0.06}, "F5": {"Vzz_1e21_V_per_m2": 15.7, "asymmetry": 0.03}, "F6": {"Vzz_1e21_V_per_m2": 15.1, "asymmetry": 0.02}}}, "structure": {"cell": {"a": 7.505, "b": 9.325, "c": 9.805, "beta": 99.55}, "sites": [["Sb", "4e", 0.2127, 0.178, 0.4383], ["C", "4e", 0.2621, 0.7179, 0.8046], ["C", "4e", 0.3127, 0.6452, 0.6861], ["N", "4e", 0.3071, 0.6268, 0.3024], ["N", "4e", 0.3555, 0.5882, 0.5927], ["H", "4e", 0.1179, 0.7057, 0.8052], ["H", "4e", 0.2107, 0.5706, 0.2376], ["H", "4e", 0.3171, 0.5864, 0.402], ["H", "4e", 0.3355, 0.6704, 0.8991], ["H", "4e", 0.4297, 0.6109, 0.2716], ["F", "4e", 0.0026, 0.2477, 0.4979], ["F", "4e", 0.0688, 0.0811, 0.2886], ["F", "4e", 0.2145, 0.157, 0.8267], ["F", "4e", 0.209, 0.0096, 0.546], ["F", "4e", 0.3621, 0.2323, 0.088], ["F", "4e", 0.4237, 0.1063, 0.3767]], "relaxed_in": "r²SCAN+rVV10", "starting_structure": "a measured one from the Crystallography Open Database"}, "ground_state": {"method": "r²SCAN+rVV10", "program": "dft", "energy_above_hull_meV_per_atom": 142, "magnetic_order": "none"}, "notes_on_the_results": {"notes": ["By Löwdin's projections, Sb's p orbital along the axis of Vzz holds 0.49 electrons, and the two across it 0.49 each on average. These counts move charge from anions to cations, so they compare only between sites with like neighbours, and to about 0.03 electron. In our tests an imbalance of under 0.2 electron followed the gradient poorly.", "Where the asymmetry is near 1, Vzz's sign and axis say little.", "The remaining notes are on the crystal's structure and ground state.", "Its volume ends 7% smaller than in the measured structure from which it began. The calculation leaves out thermal and zero-point expansion."]}, "run_times": {"this_property": ["r²SCAN+rVV10 single point with electric field gradients (64 atoms, 60 k-points): 17 s on 16 vCPUs (AMD EPYC).", "r²SCAN+rVV10 single point (64 atoms, 60 k-points): 54 s on 16 vCPUs (Intel Xeon).", "Together these used 19 vCPU-minutes."]}}